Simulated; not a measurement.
{"formula": "Zr2Co2Si", "space_group": "Cmmm", "property": "magnetic moments under pressure", "method": {"name": "r²SCAN, from cells of slightly less and more volume with the shape and atoms relaxed, at 0 K", "program": "dft", "known_error": "In our tests of r²SCAN on three strongly magnetic metals, the net moment's fall with pressure was within 12% of the measured one in two of them, but three times too small in YFe₂, and in 29 crystals whose d ln m/d ln V was 1 or more, another meta-GGA found no magnetic order in half, and typically differed by a factor of two in the rest."}, "notes": ["The remaining notes are on the crystal's structure and ground state.", "r²SCAN puts the magnetic metals Cr, Fe and Co too low in energy beside many of their compounds, so one that has been made can seem unstable, most of all where that element is among its competing phases.", "r²SCAN can give a metal moments that are too large, or that the real one lacks, and can choose the wrong order."], "caution": "The crystal's structure or ground state is in some doubt; see the notes after the results.", "structure": {"cell": {"a": 4.01, "b": 12.432, "c": 3.21}, "sites": [["Zr", "4i", 0, 0.1367, 0], ["Co", "4j", 0, 0.3169, 0.5], ["Si", "2c", 0.5, 0, 0.5]], "relaxed_in": "r²SCAN", "starting_structure": "a guess, made by putting other elements into a structure that a learned potential had relaxed, and scaling its cell"}, "values": {"log_moment_slope_with_log_volume": 3.59, "hydrostatic_bulk_modulus_GPa": 121}, "ground_state": {"method": "r²SCAN", "program": "dft", "energy_above_hull_meV_per_atom": 231, "magnetic_order": "antiferromagnetic"}, "notes_on_the_results": {"notes": ["With 2% less and more volume (steps of 0.02 in ln V), and the shape and atoms relaxed, in the same magnetic order, the pressure changes by +2.45 and −2.38 GPa, which is a bulk modulus of 121 GPa. Each 1% of volume changes a by 0.45%, b by 0.20% and c by 0.35%.", "The integral of the spin density's size, which is 0.56 μB per atom, changes by −7.70% when squeezed and by +6.65% when stretched, so d ln m/d ln V is 3.59.", "The remaining notes are on the crystal's structure and ground state.", "Another structure of this formula, one from Alexandria in space group C2/c, lies 126 meV per atom below the crystal."]}, "run_times": {"this_property": ["r²SCAN relaxation in a fixed cell, 8 runs (10 atoms, 540 k-points, spin-polarised): from 17 s (3 steps) to 51 s (4 steps) on 16 vCPUs, summing to 4.3 min."]}}